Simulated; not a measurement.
{"material": "amorphous Ta₀.₈Y₀.₂O₂.₃ on Si", "family": "amorphous insulators on silicon, germanium and other cubic channels", "design": {"channel": "Si", "host": "Ta", "guest": "Y", "share": 0.2, "nitrogen": 0}, "what": "one cell of amorphous Ta₀.₈Y₀.₂O₂.₃", "formula": "Ta24Y6O69", "method": "Quenched from the melt with the learned potential PET-MAD, which also gave the vibrations, and relaxed with its cell in r²SCAN (our DFT code). The gap with vibrations is from one snapshot, so its difference from the gap at rest is noisy. A gap is at Γ. It passes over one filled level for every 20 anions, and up to as many empty ones that are spread over fewer than ten atoms. The optical permittivity is from r²SCAN in VASP.", "check_against_measurements": {"summary": "This method failed its check, against internal photoemission from one group on 12 channels and photoemission from seven groups on silicon. Between channels, a change in the insulator's conduction edge over the channel's valence edge was 0.68 eV off (root mean square), where 0.5 was allowed and predicting no change gives 0.70. A change of insulator was 0.69 eV off for electrons, against 0.64, and 0.87 for holes, against 0.92. Without silica, both were about twice as far off as predicting no change. Against internal photoemission, the conduction edges of insulators other than silica lay 0.5 eV too low on silicon, on average, and 0.5 eV too high on germanium. Barriers for holes were 0.7 eV too high on average, and Al₂O₃'s and HfO₂'s on silicon 0.9 to 2.3 eV too high. Nine of the alloy channels weren't compared, SiGe among them. The channel's gap, which the barrier for electrons subtracts, is unchecked, as are the density, the permittivity and the bonds.", "properties": {}}, "caveats": ["By our own rule, a cell is partly crystallised if its cations' strongest Bragg peak is over half a perfect crystal's. Glassy ones have 0.15 to 0.4 of it, and some lie between.", "The hybrid's gaps of these glasses can miss those of real films by about 2 eV either way. Silica's is 9.9 eV against a measured 8.9 (Afanas'ev and Stesmans, 2000)."], "quench_ps": 13.8, "partly_crystallised": false, "density_g_cm3": 6.977, "optical_permittivity_zz": 4.049, "gap_ev": {"r2scan": 3.865, "hse06": 4.928, "dielectric_dependent_pbe0": 5.667, "dielectric_dependent_pbe0_with_vibrations": 5.478}, "cations": {"Ta": {"anions_around": 5.5, "median_bond_angstrom": 1.955}, "Y": {"anions_around": 6.833, "median_bond_angstrom": 2.328}}, "largest_force_left_ev_angstrom": 0.531, "structure_from_learned_potential": {"lattice_angstrom": [[11.459, 0.0, 0.0], [0.0, 11.459, 0.0], [0.0, 0.0, 11.459]], "sites_fractional": [["Ta", 0.404, 0.8583, 0.3826], ["Ta", 0.4949, 0.5516, 0.4043], ["Ta", 0.0298, 0.0169, 0.1756], ["Y", 0.6241, 0.9285, 0.5844], ["Y", 0.5268, 0.0621, 0.0227], ["O", 0.3772, 0.9305, 0.9722], ["O", 0.9875, 0.7002, 0.6262], ["Ta", 0.2933, 0.202, 0.2189], ["O", 0.9453, 0.1367, 0.5608], ["O", 0.4121, 0.835, 0.5762], ["O", 0.9073, 0.293, 0.0263], ["O", 0.1112, 0.7184, 0.0914], ["O", 0.8923, 0.0709, 0.094], ["Ta", 0.2141, 0.4522, 0.286], ["O", 0.2116, 0.9106, 0.7858], ["O", 0.6073, 0.0429, 0.1901], ["O", 0.4838, 0.0644, 0.6817], ["O", 0.2673, 0.6001, 0.2329], ["O", 0.5766, 0.8622, 0.0325], ["O", 0.4386, 0.3044, 0.5555], ["O", 0.8708, 0.6203, 0.3827], ["O", 0.9059, 0.4897, 0.5711], ["Ta", 0.7098, 0.6562, 0.7967], ["O", 0.0316, 0.0433, 0.3612], ["Ta", 0.9235, 0.397, 0.1485], ["O", 0.2808, 0.1261, 0.8514], ["Y", 0.306, 0.0012, 0.6315], ["Ta", 0.2368, 0.9922, 0.9239], ["O", 0.4849, 0.7143, 0.3859], ["O", 0.3788, 0.559, 0.7932], ["O", 0.8293, 0.1825, 0.8227], ["O", 0.7675, 0.8534, 0.4749], ["O", 0.2166, 0.7071, 0.6587], ["O", 0.044, 0.1576, 0.7917], ["O", 0.8574, 0.6579, 0.8579], ["Y", 0.6011, 0.3953, 0.1426], ["Ta", 0.9936, 0.6028, 0.4899], ["O", 0.7537, 0.0307, 0.6714], ["O", 0.4501, 0.5937, 0.5765], ["O", 0.3755, 0.8644, 0.2206], ["Ta", 0.8946, 0.1771, 0.3988], ["O", 0.1241, 0.5169, 0.4404], ["O", 0.6389, 0.4863, 0.4672], ["O", 0.7672, 0.0964, 0.3521], ["Ta", 0.474, 0.7644, 0.9608], ["Ta", 0.5824, 0.1247, 0.3348], ["Ta", 0.8374, 0.7876, 0.3497], ["O", 0.9063, 0.9053, 0.2465], ["Ta", 0.0764, 0.8053, 0.7139], ["O", 0.3501, 0.7124, 0.0521], ["O", 0.534, 0.9544, 0.4038], ["Ta", 0.1731, 0.2498, 0.7708], ["O", 0.0762, 0.7316, 0.8593], ["O", 0.4801, 0.2994, 0.7882], ["O", 0.0688, 0.4536, 0.218], ["O", 0.2831, 0.9783, 0.4358], ["O", 0.3633, 0.1454, 0.0847], ["Y", 0.7509, 0.911, 0.1188], ["Ta", 0.7502, 0.423, 0.5656], ["O", 0.4759, 0.4371, 0.0025], ["O", 0.7781, 0.4409, 0.1882], ["O", 0.1256, 0.9112, 0.5767], ["O", 0.7191, 0.7704, 0.2468], ["O", 0.7119, 0.0263, 0.9623], ["O", 0.9469, 0.5351, 0.0473], ["Ta", 0.9776, 0.6848, 0.9885], ["O", 0.7078, 0.5279, 0.6984], ["Ta", 0.1272, 0.9035, 0.4097], ["O", 0.018, 0.7738, 0.4153], ["O", 0.9657, 0.9288, 0.7433], ["O", 0.1441, 0.381, 0.683], ["O", 0.1415, 0.1399, 0.1867], ["O", 0.94, 0.2625, 0.2664], ["O", 0.5932, 0.6509, 0.9176], ["O", 0.8181, 0.3083, 0.4626], ["O", 0.241, 0.7731, 0.3695], ["O", 0.6555, 0.2396, 0.0214], ["O", 0.2055, 0.2948, 0.3606], ["Ta", 0.5386, 0.2181, 0.6403], ["Ta", 0.2446, 0.7525, 0.1843], ["Ta", 0.3976, 0.4146, 0.869], ["O", 0.2498, 0.3474, 0.8923], ["O", 0.3495, 0.4724, 0.4053], ["O", 0.1067, 0.9834, 0.0232], ["O", 0.2428, 0.184, 0.6344], ["O", 0.6032, 0.1397, 0.5041], ["O", 0.8826, 0.7987, 0.0381], ["O", 0.5979, 0.2742, 0.2854], ["Ta", 0.9005, 0.0788, 0.7071], ["Ta", 0.3756, 0.6937, 0.676], ["O", 0.4096, 0.1448, 0.3195], ["Ta", 0.7954, 0.1678, 0.9798], ["O", 0.3067, 0.3622, 0.1771], ["Y", 0.2561, 0.3533, 0.5325], ["O", 0.6732, 0.7817, 0.7081], ["O", 0.6841, 0.3035, 0.6553], ["O", 0.1402, 0.896, 0.2283], ["O", 0.4356, 0.7894, 0.8025], ["O", 0.5287, 0.5279, 0.2518]]}, "structure_after_r2scan": {"lattice_angstrom": [[11.27, 0.464, -0.057], [0.464, 10.69, 0.189], [-0.057, 0.189, 11.838]], "sites_fractional": [["Ta", 0.3989, 0.8819, 0.3784], ["Ta", 0.4952, 0.557, 0.372], ["Ta", 0.0106, 0.0117, 0.212], ["Y", 0.6124, 0.9023, 0.6127], ["Y", 0.5381, 0.0932, 0.0078], ["O", 0.4122, 0.9637, 0.9015], ["O", 0.028, 0.6936, 0.652], ["Ta", 0.2722, 0.2025, 0.2105], ["O", 0.9279, 0.1158, 0.5492], ["O", 0.424, 0.8309, 0.5764], ["O", 0.9345, 0.2497, 0.023], ["O", 0.0997, 0.7004, 0.0791], ["O", 0.9037, 0.0193, 0.0876], ["Ta", 0.2013, 0.4656, 0.2843], ["O", 0.2087, 0.9401, 0.795], ["O", 0.6187, 0.0476, 0.1945], ["O", 0.4801, 0.0593, 0.6593], ["O", 0.256, 0.6237, 0.2317], ["O", 0.561, 0.864, 0.049], ["O", 0.4366, 0.3395, 0.6603], ["O", 0.8669, 0.5969, 0.4599], ["O", 0.9116, 0.4695, 0.6291], ["Ta", 0.7097, 0.663, 0.8019], ["O", 0.0253, 0.0413, 0.3745], ["Ta", 0.9375, 0.3687, 0.1361], ["O", 0.1658, 0.1667, 0.8741], ["Y", 0.3009, 0.0012, 0.628], ["Ta", 0.2545, 0.0313, 0.9432], ["O", 0.4957, 0.7274, 0.3911], ["O", 0.4528, 0.5432, 0.7811], ["O", 0.81, 0.1827, 0.8307], ["O", 0.7593, 0.8486, 0.4998], ["O", 0.2503, 0.7158, 0.7116], ["O", 0.9916, 0.2326, 0.7205], ["O", 0.8577, 0.605, 0.8583], ["Y", 0.6007, 0.4222, 0.1154], ["Ta", 0.0197, 0.5689, 0.5498], ["O", 0.7117, 0.0779, 0.6533], ["O", 0.4023, 0.5667, 0.5479], ["O", 0.3533, 0.8633, 0.2262], ["Ta", 0.8807, 0.1799, 0.4026], ["O", 0.1401, 0.5126, 0.4374], ["O", 0.6369, 0.4938, 0.4437], ["O", 0.738, 0.1151, 0.3867], ["Ta", 0.4854, 0.7833, 0.9419], ["Ta", 0.5719, 0.1358, 0.3248], ["Ta", 0.8367, 0.7688, 0.3872], ["O", 0.8859, 0.9017, 0.2776], ["Ta", 0.0955, 0.8267, 0.7404], ["O", 0.35, 0.7317, 0.0162], ["O", 0.5312, 0.9719, 0.4199], ["Ta", 0.1408, 0.2882, 0.742], ["O", 0.0489, 0.7487, 0.8714], ["O", 0.5274, 0.221, 0.828], ["O", 0.0421, 0.4455, 0.2414], ["O", 0.2693, 0.9968, 0.4392], ["O", 0.3358, 0.1286, 0.0543], ["Y", 0.7428, 0.8797, 0.1384], ["Ta", 0.76, 0.457, 0.5574], ["O", 0.4668, 0.3929, 0.9863], ["O", 0.7912, 0.445, 0.1448], ["O", 0.1239, 0.9093, 0.5874], ["O", 0.7271, 0.7387, 0.2806], ["O", 0.7156, 0.0059, 0.9717], ["O", 0.0029, 0.4791, 0.0229], ["Ta", 0.9702, 0.6499, 0.9832], ["O", 0.6865, 0.5867, 0.6608], ["Ta", 0.1298, 0.8777, 0.4308], ["O", 0.0185, 0.751, 0.4367], ["O", 0.9571, 0.9548, 0.7465], ["O", 0.1363, 0.4398, 0.6427], ["O", 0.134, 0.1242, 0.18], ["O", 0.9234, 0.2116, 0.2446], ["O", 0.6131, 0.6481, 0.9389], ["O", 0.845, 0.3416, 0.4463], ["O", 0.263, 0.7681, 0.4219], ["O", 0.6752, 0.2404, 0.0344], ["O", 0.2207, 0.2842, 0.3496], ["Ta", 0.5616, 0.2088, 0.6419], ["Ta", 0.2346, 0.7701, 0.1371], ["Ta", 0.4275, 0.378, 0.8368], ["O", 0.2642, 0.3677, 0.8327], ["O", 0.3654, 0.45, 0.3657], ["O", 0.1751, 0.9317, 0.0412], ["O", 0.2331, 0.2034, 0.6372], ["O", 0.5326, 0.2152, 0.4863], ["O", 0.8519, 0.731, 0.0578], ["O", 0.5674, 0.2931, 0.2568], ["Ta", 0.8746, 0.1037, 0.6985], ["Ta", 0.4026, 0.675, 0.6678], ["O", 0.4028, 0.1156, 0.2816], ["Ta", 0.806, 0.146, 0.9838], ["O", 0.2666, 0.3695, 0.155], ["Y", 0.2987, 0.381, 0.5284], ["O", 0.7317, 0.8207, 0.759], ["O", 0.6977, 0.3248, 0.6363], ["O", 0.1215, 0.8701, 0.2482], ["O", 0.5088, 0.7731, 0.7718], ["O", 0.5244, 0.5636, 0.2222]]}, "run_times": ["r²SCAN and HSE06 on the channel's crystal in our DFT code (8 atoms): 26 s on 16 vCPUs (Intel Xeon).", "melt, quench and vibrations of the glass with PET-MAD, 6 runs (99 atoms): 1,159 to 2,492 s each on 4 vCPUs (AMD EPYC, Intel Xeon).", "r²SCAN relaxation of the glass in our DFT code, 6 runs (99 atoms): 208 to 518 s each on 16 vCPUs (AMD EPYC, Intel Xeon).", "levels of the glass in our DFT code, once with HSE06 and twice with dielectric-dependent PBE0, 6 runs (99 atoms): 199 to 825 s each on 16 vCPUs (AMD EPYC, Intel Xeon).", "melt and quench of the insulator on the channel with PET-MAD, 10 runs (216 atoms): 879 to 1,238 s each on 16 vCPUs (AMD EPYC).", "r²SCAN relaxation of the stack in our DFT code, 10 runs (216 atoms): 100 to 479 s each on 16 vCPUs (Intel Xeon)."]}